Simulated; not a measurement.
{"formula": "Ag4CdSi2S7", "space_group": "Cc", "property": "Seebeck coefficient against doping and temperature", "of": {"carriers": "holes"}, "method": {"name": "Boltzmann equation at a constant relaxation time, on r²SCAN's bands with spin–orbit coupling", "program": "The DFT code and BoltzTraP2 26.3.1", "known_error": "In our only tests with gaps over 1 eV in r²SCAN, on three oxides and TiCoSb, whose gaps reach 2.2 eV, it fell short of all 14 measured coefficients, typically by a third. Our checks add no k-points between the lines that a note describes, so a value can occasionally be off by several times what they show, above all where many bands cross near an edge, as in a supercell."}, "notes": ["Each mass is that of one parabolic band with as many holes and the same conductivity or Seebeck coefficient.", "The values without an axis are for grains of all orientations side by side. In so low a symmetry the axes are the conductivity's principal ones, which are found anew at each doping and temperature.", "While one sign of carrier conducts, the coefficient depends on how the relaxation time changes with energy, and not on its length. The second set of values has scattering in proportion to the density of states, which in doped crystals missed measurements by more, nearly always falling short, and sometimes had the wrong sign.", "The highest power factor is sought among the dopings of 10¹⁷ to 10²¹ per cm³ that give the coefficient the carriers' own sign, and leave the Fermi level within 0.5 eV of the gap.", "Doping only moves the Fermi level in the static crystal's bands, which is crude at 10²¹ per cm³. Phonon drag and polarons are left out, and whether the crystal can be so doped or so heated isn't calculated.", "The remaining notes are on the crystal's structure and ground state.", "r²SCAN puts Cu's and Ag's filled d levels too high, so such a compound's gap is typically 0.6 to 1.1 eV too narrow, and can close."], "structure": {"cell": {"a": 17.219, "b": 6.712, "c": 10.566, "beta": 93.35}, "sites": [["Ag", "4a", 0, 0.1034, 0], ["Ag", "4a", 0.0675, 0.2875, 0.3618], ["Ag", "4a", 0.219, 0.3033, 0.077], ["Ag", "4a", 0.2705, 0.1688, 0.46], ["Cd", "4a", 0.426, 0.1659, 0.1719], ["Si", "4a", 0.1362, 0.1856, 0.7157], ["Si", "4a", 0.3457, 0.3276, 0.7883], ["S", "4a", 0.0475, 0.3237, 0.8185], ["S", "4a", 0.1088, 0.1121, 0.1717], ["S", "4a", 0.1591, 0.3472, 0.5535], ["S", "4a", 0.2416, 0.1769, 0.8528], ["S", "4a", 0.3173, 0.3661, 0.2633], ["S", "4a", 0.3861, 0.1952, 0.6218], ["S", "4a", 0.4312, 0.2795, 0.9381]], "relaxed_in": "r²SCAN", "starting_structure": "a guess, made by putting other elements into another crystal's structure, and relaxing or resizing it with learned potentials"}, "values": {"net_doping_per_cm3": [1e+18, 1e+19, 1e+20, 1e+21], "seebeck_coefficient_microvolt_per_K": {"300 K": [578, 380, 183, 26], "600 K": [640, 442, 244, 62], "900 K": [682, 484, 287, 99]}, "seebeck_coefficient_with_scattering_by_density_of_states_microvolt_per_K": {"300 K": [560, 362, 166, -19], "600 K": [611, 412, 213, 11], "900 K": [645, 448, 249, 48]}, "seebeck_coefficient_by_axis_microvolt_per_K": {"best conducting": {"300 K": [576, 378, 180, 10], "600 K": [631, 432, 234, 45], "900 K": [671, 472, 274, 84]}, "second": {"300 K": [582, 383, 187, 31], "600 K": [646, 448, 251, 69], "900 K": [688, 490, 293, 104]}, "third": {"300 K": [587, 390, 200, 89], "600 K": [692, 494, 300, 123], "900 K": [741, 543, 346, 155]}}, "conductivity_over_relaxation_time_1e18_per_ohm_m_s": {"300 K": [0.02, 0.2, 1.9, 11], "600 K": [0.015, 0.15, 1.5, 9.1], "900 K": [0.011, 0.11, 1.0, 6.9]}, "conductivity_over_relaxation_time_by_axis_1e18_per_ohm_m_s": {"best conducting": {"300 K": [0.035, 0.35, 3.3, 17], "600 K": [0.026, 0.26, 2.4, 14], "900 K": [0.017, 0.17, 1.6, 10]}, "second": {"300 K": [0.022, 0.22, 2.1, 14], "600 K": [0.018, 0.18, 1.7, 11], "900 K": [0.013, 0.13, 1.2, 8.7]}, "third": {"300 K": [0.0024, 0.024, 0.23, 2.9], "600 K": [0.0024, 0.024, 0.24, 2.4], "900 K": [0.0022, 0.022, 0.21, 2.0]}}, "undoped_seebeck_coefficient_microvolt_per_K": {"900 K": -792}, "undoped_seebeck_coefficient_with_scattering_by_density_of_states_microvolt_per_K": {"900 K": -940}, "undoped_seebeck_coefficient_by_axis_microvolt_per_K": {"best conducting": {"900 K": -873}, "second": {"900 K": -638}, "third": {"900 K": -847}}, "undoped_conductivity_over_relaxation_time_1e18_per_ohm_m_s": {"900 K": 0.00018}, "undoped_conductivity_over_relaxation_time_by_axis_1e18_per_ohm_m_s": {"best conducting": {"900 K": 0.00021}, "second": {"900 K": 0.00017}, "third": {"900 K": 0.00017}}, "undoped_carriers_of_each_sign_per_cm3": {"900 K": 1600000000000000.0}, "fermi_level_below_the_valence_band_top_eV": {"300 K": [-0.12, -0.06, 0.01, 0.16], "600 K": [-0.29, -0.17, -0.04, 0.14], "900 K": [-0.48, -0.3, -0.12, 0.1]}, "conductivity_mass_in_electron_masses": {"300 K": [1.4, 1.4, 1.5, 2.5], "600 K": [1.8, 1.9, 1.9, 3.1], "900 K": [2.7, 2.7, 2.8, 4.1]}, "seebeck_mass_in_electron_masses": {"300 K": [1.9, 1.9, 1.8, 0.85], "600 K": [1.6, 1.6, 1.5, 1.1], "900 K": [1.4, 1.4, 1.4, 1.2]}, "highest_power_factor_over_relaxation_time_1e10_W_per_m_K2_s": {"300 K": 6.4, "600 K": 9.6, "900 K": 11}, "doping_at_that_power_factor_per_cm3": {"300 K": 1e+20, "600 K": 2e+20, "900 K": 3e+20}, "seebeck_coefficient_at_that_power_factor_microvolt_per_K": {"300 K": 174, "600 K": 186, "900 K": 190}, "gap_of_these_bands_eV": 1.7}, "ground_state": {"method": "r²SCAN", "program": "dft", "energy_above_hull_meV_per_atom": 5, "magnetic_order": "none"}, "notes_on_the_results": {"notes": ["The bands have a gap of 1.70 eV, against a gap of 1.71 eV without spin–orbit coupling.", "Within 0.3 eV of their top, the valence bands have maxima at the zone-boundary point k = (0.5, 0.5, 0) (one valley), at the zone-boundary point k = (1, 0, 0) (one valley, 0.21 eV lower), at the zone-boundary point k = (0.5, 0.5, −0.5) (one valley, in one spin–orbit branch, 0.23 eV lower) and at a point near k = (0, 0.5, 0.5) (2 valleys, in one spin–orbit branch, 0.23 eV lower). Here k is in the reciprocal axes of the conventional cell. Valleys with a barrier of under 15 meV between them count as one. Where the coupling parts the spins, a valley that is named for a point may lie beside it. Where two bands cross, the interpolation can make the crossing look like a valley.", "The sums count the calculated bands' states within 1.2 eV of the band edges, with BoltzTraP2's limit on the Fermi function's argument (fd._FD_XMAX) set to 60. For the second set, our script finds the mean squared velocity at each energy in bins of 0.005 meV, on up to eight randomly shifted k-meshes.", "BoltzTraP2 interpolated the bands from 440 k-points that symmetry leaves distinct, and misses further points near the edges by about 1 meV. The crystal's lattice planes lie up to 10.5 Å apart, so each k-point near a band edge was put on a line of 12 across the zone, at right angles to those planes. As a check, the sums were repeated with lines of half as many, and with a Fourier series that is smoother from one line to the next, each time with other random shifts. That changes the given tables of Seebeck coefficients and conductivities by 5% or less, with a coefficient's size taken as at least 86 μV/K and at most 500.", "The undoped values hang on the gap, and the coefficient above all on the assumption that electrons and holes have the same relaxation time. At 900 K they hold only for a perfect crystal, since a real one's defects can outnumber so few carriers. At 300 and 600 K so few carriers cross the gap that they aren't given."]}, "run_times": {"this_property": ["r²SCAN+SOC single point with band energies, 3 runs (28 atoms, 24 k-points): from 1.9 min (bands at 23 k-points) to 6.2 min (bands at 111 k-points) on 16 vCPUs (Intel Xeon), summing to 12 min.", "r²SCAN+SOC single point with band energies, 3 runs (28 atoms, 24 k-points, bands at 101 k-points): 4.4 to 8.3 min each on 16 vCPUs (Intel Xeon), summing to 18 min.", "BoltzTraP2, band interpolation and Boltzmann transport, 3 runs (28 atoms, 28 bands): from 17 s (440 irreducible k-points) to 19 s (311 irreducible k-points) on 4 vCPUs (AMD EPYC), summing to 55 s.", "BoltzTraP2, band interpolation and search for valleys (28 atoms, 28 bands, 143 irreducible k-points): 3 s on 4 vCPUs (AMD EPYC).", "Together these used 8.0 vCPU-hours."]}}